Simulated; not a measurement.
{"series": "Core levels after adsorption of Zr(NMe2)4 on α-Al₂O₃(0001)", "what_changes": "how the surface is ended", "about": "These values are gathered from the members' own records, and the series may have further members that aren't given here. A pair of members is compared in the methods that have both. The methods disagree on it if two put it in opposite orders, each by more than any stated margin, and it's otherwise too close to tell if one is within that margin. Signs are counted likewise. A percentage is null where the mean size is within the margin. Agreement between methods doesn't show that they're right.", "quantities": [{"quantity": "Zr 3d5/2 binding energy from the clean face's vacuum level, in eV", "methods_and_checks": ["Plane-wave PAW DFT in VASP 6.6.1, as the difference of total energies with and without a core hole, corrected on a surface for the hole's periodic images. Each functional takes the same structure, which r²SCAN+rVV10 in our DFT code relaxed, mostly from a learned potential's proposal. Each element's binding energies are tied to one measured line, so the functionals' agreement on their size shows little, and it's their changes between members that test them. The runs have a frozen core, and on our test molecules r²SCAN's 2p shifts of Al, Si, P and S were on average 6 to 7% larger than all-electron PySCF's, by up to 0.6 eV, and some metals' were off by as large a share or more. A small shift whose initial- and final-state parts nearly cancel can be off by a larger one. A member with unlike atoms of an element gives the sort that its note names. Unless the quantity names an element, that atom can be of another element from one member to the next, as the one that binds comes first. Outside metals each face has its own zero, its vacuum level, so a change of binding energy between faces includes that of their potentials, and spectra wouldn't show it as it stands. Members can differ in their site and coverage, and their own records have the known errors."], "members": [{"member": "bare α-Al₂O₃(0001)", "note": "3d5/2 of Zr in Zr(NMe2)4, bonded to 4 N, and to 3 O of the surface; its sort is unchecked against measurements", "r²SCAN": 186.98, "HSE06": 187.03, "PBEsol": 186.62}, {"member": "hydroxylated α-Al₂O₃(0001), with 15.3 bridging OH per nm²", "note": "3d5/2 of Zr in Zr(NMe2)4, bonded to 4 N, and to O of the surface; its sort is unchecked against measurements", "r²SCAN": 184.8, "HSE06": 184.82, "PBEsol": 184.5}], "agreement": {"margin": 0.1, "all methods": {"on_each_member's_sign": {"agree": 2, "disagree": 0}, "on_each_pair's_order": {"agree": 1, "disagree": 0}}, "HSE06 against r²SCAN": {"on_each_member's_sign": {"agree": 2, "disagree": 0}, "on_each_pair's_order": {"agree": 1, "disagree": 0}, "mean_difference": 0.035, "mean_absolute_difference_as_percent_of_the_mean_size": 0.0, "mean_absolute_difference_in_changes_between_members_as_percent_of_their_mean_size": 1.4}, "PBEsol against r²SCAN": {"on_each_member's_sign": {"agree": 2, "disagree": 0}, "on_each_pair's_order": {"agree": 1, "disagree": 0}, "mean_difference": -0.33, "mean_absolute_difference_as_percent_of_the_mean_size": 0.2, "mean_absolute_difference_in_changes_between_members_as_percent_of_their_mean_size": 2.8}}}, {"quantity": "shift from free Zr(NMe2)4's Zr bonded to 4 N, in eV", "methods_and_checks": ["Plane-wave PAW DFT in VASP 6.6.1, as the difference of total energies with and without a core hole, corrected on a surface for the hole's periodic images. Each functional takes the same structure, which r²SCAN+rVV10 in our DFT code relaxed, mostly from a learned potential's proposal. Each element's binding energies are tied to one measured line, so the functionals' agreement on their size shows little, and it's their changes between members that test them. The runs have a frozen core, and on our test molecules r²SCAN's 2p shifts of Al, Si, P and S were on average 6 to 7% larger than all-electron PySCF's, by up to 0.6 eV, and some metals' were off by as large a share or more. A small shift whose initial- and final-state parts nearly cancel can be off by a larger one. A member with unlike atoms of an element gives the sort that its note names. Unless the quantity names an element, that atom can be of another element from one member to the next, as the one that binds comes first. Outside metals each face has its own zero, its vacuum level, so a change of binding energy between faces includes that of their potentials, and spectra wouldn't show it as it stands. Members can differ in their site and coverage, and their own records have the known errors."], "members": [{"member": "bare α-Al₂O₃(0001)", "note": "3d5/2 of Zr in Zr(NMe2)4, bonded to 4 N, and to 3 O of the surface; counted from free Zr(NMe2)4's Zr bonded to 4 N; its sort is unchecked against measurements", "r²SCAN": 1.76, "HSE06": 1.81, "PBEsol": 1.69}, {"member": "hydroxylated α-Al₂O₃(0001), with 15.3 bridging OH per nm²", "note": "3d5/2 of Zr in Zr(NMe2)4, bonded to 4 N, and to O of the surface; counted from free Zr(NMe2)4's Zr bonded to 4 N; its sort is unchecked against measurements", "r²SCAN": -0.42, "HSE06": -0.4, "PBEsol": -0.43}], "agreement": {"margin": 0.1, "all methods": {"on_each_member's_sign": {"agree": 2, "disagree": 0}, "on_each_pair's_order": {"agree": 1, "disagree": 0}}, "HSE06 against r²SCAN": {"on_each_member's_sign": {"agree": 2, "disagree": 0}, "on_each_pair's_order": {"agree": 1, "disagree": 0}, "mean_difference": 0.035, "mean_absolute_difference_as_percent_of_the_mean_size": 3.2, "mean_absolute_difference_in_changes_between_members_as_percent_of_their_mean_size": 1.4}, "PBEsol against r²SCAN": {"on_each_member's_sign": {"agree": 2, "disagree": 0}, "on_each_pair's_order": {"agree": 1, "disagree": 0}, "mean_difference": -0.04, "mean_absolute_difference_as_percent_of_the_mean_size": 3.7, "mean_absolute_difference_in_changes_between_members_as_percent_of_their_mean_size": 2.8}}}, {"quantity": "N 1s binding energy from the clean face's vacuum level, in eV", "methods_and_checks": ["Plane-wave PAW DFT in VASP 6.6.1, as the difference of total energies with and without a core hole, corrected on a surface for the hole's periodic images. Each functional takes the same structure, which r²SCAN+rVV10 in our DFT code relaxed, mostly from a learned potential's proposal. Each element's binding energies are tied to one measured line, so the functionals' agreement on their size shows little, and it's their changes between members that test them. The runs have a frozen core, and on our test molecules r²SCAN's 2p shifts of Al, Si, P and S were on average 6 to 7% larger than all-electron PySCF's, by up to 0.6 eV, and some metals' were off by as large a share or more. A small shift whose initial- and final-state parts nearly cancel can be off by a larger one. A member with unlike atoms of an element gives the sort that its note names. Unless the quantity names an element, that atom can be of another element from one member to the next, as the one that binds comes first. Outside metals each face has its own zero, its vacuum level, so a change of binding energy between faces includes that of their potentials, and spectra wouldn't show it as it stands. Members can differ in their site and coverage, and their own records have the known errors."], "members": [{"member": "bare α-Al₂O₃(0001)", "note": "1s of N in Zr(NMe2)4, bonded to 2 C and Zr, and to Al of the surface; its sort is unchecked against measurements", "r²SCAN": 403.64, "HSE06": 403.72, "PBEsol": 403.81}, {"member": "hydroxylated α-Al₂O₃(0001), with 15.3 bridging OH per nm²", "note": "1s of N in Zr(NMe2)4, bonded to 2 C and Zr; the mean of 1 at 401.50 and 3 at 401.93 in r²SCAN; its sort is unchecked against measurements", "r²SCAN": 401.82, "HSE06": 401.85, "PBEsol": 402.01}], "agreement": {"margin": 0.1, "all methods": {"on_each_member's_sign": {"agree": 2, "disagree": 0}, "on_each_pair's_order": {"agree": 1, "disagree": 0}}, "HSE06 against r²SCAN": {"on_each_member's_sign": {"agree": 2, "disagree": 0}, "on_each_pair's_order": {"agree": 1, "disagree": 0}, "mean_difference": 0.055, "mean_absolute_difference_as_percent_of_the_mean_size": 0.0, "mean_absolute_difference_in_changes_between_members_as_percent_of_their_mean_size": 2.7}, "PBEsol against r²SCAN": {"on_each_member's_sign": {"agree": 2, "disagree": 0}, "on_each_pair's_order": {"agree": 1, "disagree": 0}, "mean_difference": 0.18, "mean_absolute_difference_as_percent_of_the_mean_size": 0.0, "mean_absolute_difference_in_changes_between_members_as_percent_of_their_mean_size": 1.1}}}, {"quantity": "shift from free Zr(NMe2)4's N bonded to 2 C and Zr, in eV", "methods_and_checks": ["Plane-wave PAW DFT in VASP 6.6.1, as the difference of total energies with and without a core hole, corrected on a surface for the hole's periodic images. Each functional takes the same structure, which r²SCAN+rVV10 in our DFT code relaxed, mostly from a learned potential's proposal. Each element's binding energies are tied to one measured line, so the functionals' agreement on their size shows little, and it's their changes between members that test them. The runs have a frozen core, and on our test molecules r²SCAN's 2p shifts of Al, Si, P and S were on average 6 to 7% larger than all-electron PySCF's, by up to 0.6 eV, and some metals' were off by as large a share or more. A small shift whose initial- and final-state parts nearly cancel can be off by a larger one. A member with unlike atoms of an element gives the sort that its note names. Unless the quantity names an element, that atom can be of another element from one member to the next, as the one that binds comes first. Outside metals each face has its own zero, its vacuum level, so a change of binding energy between faces includes that of their potentials, and spectra wouldn't show it as it stands. Members can differ in their site and coverage, and their own records have the known errors."], "members": [{"member": "bare α-Al₂O₃(0001)", "note": "1s of N in Zr(NMe2)4, bonded to 2 C and Zr, and to Al of the surface; counted from free Zr(NMe2)4's N bonded to 2 C and Zr; its sort is unchecked against measurements", "r²SCAN": 0.79, "HSE06": 0.85, "PBEsol": 0.8}, {"member": "hydroxylated α-Al₂O₃(0001), with 15.3 bridging OH per nm²", "note": "1s of N in Zr(NMe2)4, bonded to 2 C and Zr; the mean of 1 at -1.35 and 3 at -0.92 in r²SCAN; counted from free Zr(NMe2)4's N bonded to 2 C and Zr; its sort is unchecked against measurements", "r²SCAN": -1.02, "HSE06": -1.03, "PBEsol": -1.01}], "agreement": {"margin": 0.1, "all methods": {"on_each_member's_sign": {"agree": 2, "disagree": 0}, "on_each_pair's_order": {"agree": 1, "disagree": 0}}, "HSE06 against r²SCAN": {"on_each_member's_sign": {"agree": 2, "disagree": 0}, "on_each_pair's_order": {"agree": 1, "disagree": 0}, "mean_difference": 0.025, "mean_absolute_difference_as_percent_of_the_mean_size": 3.9, "mean_absolute_difference_in_changes_between_members_as_percent_of_their_mean_size": 3.9}, "PBEsol against r²SCAN": {"on_each_member's_sign": {"agree": 2, "disagree": 0}, "on_each_pair's_order": {"agree": 1, "disagree": 0}, "mean_difference": 0.01, "mean_absolute_difference_as_percent_of_the_mean_size": 1.1, "mean_absolute_difference_in_changes_between_members_as_percent_of_their_mean_size": 0.0}}}, {"quantity": "C 1s binding energy from the clean face's vacuum level, in eV", "methods_and_checks": ["Plane-wave PAW DFT in VASP 6.6.1, as the difference of total energies with and without a core hole, corrected on a surface for the hole's periodic images. Each functional takes the same structure, which r²SCAN+rVV10 in our DFT code relaxed, mostly from a learned potential's proposal. Each element's binding energies are tied to one measured line, so the functionals' agreement on their size shows little, and it's their changes between members that test them. The runs have a frozen core, and on our test molecules r²SCAN's 2p shifts of Al, Si, P and S were on average 6 to 7% larger than all-electron PySCF's, by up to 0.6 eV, and some metals' were off by as large a share or more. A small shift whose initial- and final-state parts nearly cancel can be off by a larger one. A member with unlike atoms of an element gives the sort that its note names. Unless the quantity names an element, that atom can be of another element from one member to the next, as the one that binds comes first. Outside metals each face has its own zero, its vacuum level, so a change of binding energy between faces includes that of their potentials, and spectra wouldn't show it as it stands. Members can differ in their site and coverage, and their own records have the known errors."], "members": [{"member": "bare α-Al₂O₃(0001)", "note": "1s of C in Zr(NMe2)4, bonded to 3 H and N; its sort is unchecked against measurements", "r²SCAN": 290.63, "HSE06": 290.64, "PBEsol": 290.64}, {"member": "hydroxylated α-Al₂O₃(0001), with 15.3 bridging OH per nm²", "note": "1s of C in Zr(NMe2)4, bonded to 3 H and N; its sort is unchecked against measurements", "r²SCAN": 289.68, "HSE06": 289.69, "PBEsol": 289.66}], "agreement": {"margin": 0.1, "all methods": {"on_each_member's_sign": {"agree": 2, "disagree": 0}, "on_each_pair's_order": {"agree": 1, "disagree": 0}}, "HSE06 against r²SCAN": {"on_each_member's_sign": {"agree": 2, "disagree": 0}, "on_each_pair's_order": {"agree": 1, "disagree": 0}, "mean_difference": 0.01, "mean_absolute_difference_as_percent_of_the_mean_size": 0.0, "mean_absolute_difference_in_changes_between_members_as_percent_of_their_mean_size": 0.0}, "PBEsol against r²SCAN": {"on_each_member's_sign": {"agree": 2, "disagree": 0}, "on_each_pair's_order": {"agree": 1, "disagree": 0}, "mean_difference": -0.005, "mean_absolute_difference_as_percent_of_the_mean_size": 0.0, "mean_absolute_difference_in_changes_between_members_as_percent_of_their_mean_size": 3.2}}}, {"quantity": "shift from free Zr(NMe2)4's C bonded to 3 H and N, in eV", "methods_and_checks": ["Plane-wave PAW DFT in VASP 6.6.1, as the difference of total energies with and without a core hole, corrected on a surface for the hole's periodic images. Each functional takes the same structure, which r²SCAN+rVV10 in our DFT code relaxed, mostly from a learned potential's proposal. Each element's binding energies are tied to one measured line, so the functionals' agreement on their size shows little, and it's their changes between members that test them. The runs have a frozen core, and on our test molecules r²SCAN's 2p shifts of Al, Si, P and S were on average 6 to 7% larger than all-electron PySCF's, by up to 0.6 eV, and some metals' were off by as large a share or more. A small shift whose initial- and final-state parts nearly cancel can be off by a larger one. A member with unlike atoms of an element gives the sort that its note names. Unless the quantity names an element, that atom can be of another element from one member to the next, as the one that binds comes first. Outside metals each face has its own zero, its vacuum level, so a change of binding energy between faces includes that of their potentials, and spectra wouldn't show it as it stands. Members can differ in their site and coverage, and their own records have the known errors."], "members": [{"member": "bare α-Al₂O₃(0001)", "note": "1s of C in Zr(NMe2)4, bonded to 3 H and N; counted from free Zr(NMe2)4's C bonded to 3 H and N (the mean of 8 such atoms, at 290.89 eV in r²SCAN, which lie from 290.81 to 290.98); its sort is unchecked against measurements", "r²SCAN": -0.26, "HSE06": -0.28, "PBEsol": -0.22}, {"member": "hydroxylated α-Al₂O₃(0001), with 15.3 bridging OH per nm²", "note": "1s of C in Zr(NMe2)4, bonded to 3 H and N; counted from free Zr(NMe2)4's C bonded to 3 H and N (the mean of 8 such atoms, at 290.89 eV in r²SCAN, which lie from 290.81 to 290.98); its sort is unchecked against measurements", "r²SCAN": -1.21, "HSE06": -1.23, "PBEsol": -1.21}], "agreement": {"margin": 0.1, "all methods": {"on_each_member's_sign": {"agree": 2, "disagree": 0}, "on_each_pair's_order": {"agree": 1, "disagree": 0}}, "HSE06 against r²SCAN": {"on_each_member's_sign": {"agree": 2, "disagree": 0}, "on_each_pair's_order": {"agree": 1, "disagree": 0}, "mean_difference": -0.02, "mean_absolute_difference_as_percent_of_the_mean_size": 2.7, "mean_absolute_difference_in_changes_between_members_as_percent_of_their_mean_size": 0.0}, "PBEsol against r²SCAN": {"on_each_member's_sign": {"agree": 2, "disagree": 0}, "on_each_pair's_order": {"agree": 1, "disagree": 0}, "mean_difference": 0.02, "mean_absolute_difference_as_percent_of_the_mean_size": 2.7, "mean_absolute_difference_in_changes_between_members_as_percent_of_their_mean_size": 4.2}}}, {"quantity": "shift from the substrate's own line, of a surface atom that the species has changed, in eV", "methods_and_checks": ["Plane-wave PAW DFT in VASP 6.6.1, as the difference of total energies with and without a core hole, corrected on a surface for the hole's periodic images. Each functional takes the same structure, which r²SCAN+rVV10 in our DFT code relaxed, mostly from a learned potential's proposal. Each element's binding energies are tied to one measured line, so the functionals' agreement on their size shows little, and it's their changes between members that test them. The runs have a frozen core, and on our test molecules r²SCAN's 2p shifts of Al, Si, P and S were on average 6 to 7% larger than all-electron PySCF's, by up to 0.6 eV, and some metals' were off by as large a share or more. A small shift whose initial- and final-state parts nearly cancel can be off by a larger one. A member with unlike atoms of an element gives the sort that its note names. Unless the quantity names an element, that atom can be of another element from one member to the next, as the one that binds comes first. Outside metals each face has its own zero, its vacuum level, so a change of binding energy between faces includes that of their potentials, and spectra wouldn't show it as it stands. Members can differ in their site and coverage, and their own records have the known errors."], "members": [{"member": "bare α-Al₂O₃(0001)", "note": "1s of surface O bonded to 3 Al, and to Zr of the species; its sort is unchecked against measurements", "r²SCAN": 0.34, "HSE06": 0.4, "PBEsol": 0.33}, {"member": "hydroxylated α-Al₂O₃(0001), with 15.3 bridging OH per nm²", "note": "1s of surface O bonded to H and 2 Al, and to Zr of the species; its sort is unchecked against measurements", "r²SCAN": 1.47, "HSE06": 1.52, "PBEsol": 1.31}], "agreement": {"margin": 0.1, "all methods": {"on_each_member's_sign": {"agree": 2, "disagree": 0}, "on_each_pair's_order": {"agree": 1, "disagree": 0}}, "HSE06 against r²SCAN": {"on_each_member's_sign": {"agree": 2, "disagree": 0}, "on_each_pair's_order": {"agree": 1, "disagree": 0}, "mean_difference": 0.055, "mean_absolute_difference_as_percent_of_the_mean_size": 6.1, "mean_absolute_difference_in_changes_between_members_as_percent_of_their_mean_size": 0.9}, "PBEsol against r²SCAN": {"on_each_member's_sign": {"agree": 2, "disagree": 0}, "on_each_pair's_order": {"agree": 1, "disagree": 0}, "mean_difference": -0.085, "mean_absolute_difference_as_percent_of_the_mean_size": 9.4, "mean_absolute_difference_in_changes_between_members_as_percent_of_their_mean_size": 13.3}}}]}